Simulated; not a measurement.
{"material": "amorphous In₇₁Si₂₉ oxide", "nominal_atomic_percent": {"In": 26.84, "O": 62.19, "Si": 10.96}, "how_its_cells_were_made": "The learned potential PET-MAD-S 1.6 cooled 6 melts of about 100 atoms (starting temperature 3400 to 4000 K) at 74 to 89 K/ps, with its pressure corrected to DFT's, to 45% of their starting temperature, and then to 300 K in a few ps. VASP, in r²SCAN+rVV10 without spin, then relaxed each glass's atoms and volume at 0 K. Springs kept the hot anions from pairing. So fast a quench leaves more disorder than a real glass has, and the composition may really crystallise or unmix.", "cell": "Number 1 of 6. One cell's values scatter about the glass's.", "atoms_in_the_cell": {"In": 26, "O": 61, "Si": 11}, "structure": {"method": "A learned potential's quench, last relaxed in r²SCAN+rVV10 by our DFT code.", "cubic_cell_side_angstrom": 11.017, "positions_angstrom": {"In": [[1.3, 3.88, 2.94], [2.63, 6.43, 6.9], [4.33, 4.5, 4.01], [0.84, 1.12, 0.65], [6.13, 10.61, 4.05], [6.84, 5.93, 9.93], [10.71, 9.71, 7.58], [8.77, 1.2, 6.23], [7.49, 7.39, 7.24], [10.38, 6.56, 8.84], [6.77, 3.81, 6.91], [7.18, 9.16, 1.23], [2.73, 7.34, 3.38], [2.66, 0.58, 8.69], [7.45, 3.59, 3.61], [8.36, 0.69, 9.57], [0.41, 10.17, 3.82], [10.3, 9.15, 0.37], [5.91, 0.84, 7.55], [9.51, 6.63, 2.86], [1.78, 8.43, 9.61], [10.81, 3.02, 8.94], [10.24, 4.15, 5.92], [3.15, 9.83, 1.21], [9.3, 3.62, 0.92], [1.08, 1.54, 5.77]], "O": [[5.97, 1.83, 0.63], [5.75, 3.88, 2.33], [4.97, 2.8, 7.59], [0.85, 7.38, 0.29], [0.76, 3.41, 4.86], [1.21, 10.08, 0.18], [3.7, 8.75, 10.33], [1.19, 1.76, 9.71], [10.36, 0.01, 2.04], [3.18, 2.84, 3.32], [0.44, 10.54, 5.85], [6.31, 0.3, 9.56], [4.33, 3.74, 0.1], [5.35, 10.32, 0.9], [5.96, 3.93, 5.01], [0.25, 5.64, 2.11], [0.21, 2.87, 1.53], [10.1, 7.77, 6.75], [10.06, 5.95, 4.86], [7.76, 10.7, 2.74], [10.44, 5.15, 10.65], [2.72, 0.84, 1.62], [8.55, 4.88, 2.42], [7.13, 7.15, 5.22], [3.35, 4.58, 6.3], [7.61, 2.12, 7.9], [6.21, 8.6, 3.17], [10.31, 4.72, 7.88], [6.44, 5.58, 7.89], [4.39, 0.44, 3.61], [2.0, 4.95, 0.18], [4.2, 6.15, 10.25], [3.87, 7.68, 1.57], [2.69, 5.36, 3.17], [1.74, 0.83, 3.96], [1.47, 6.63, 8.56], [6.12, 7.56, 0.07], [8.93, 7.96, 1.44], [7.01, 4.19, 0.0], [3.05, 4.18, 8.85], [1.41, 7.18, 5.35], [3.87, 0.76, 10.28], [3.84, 7.93, 7.42], [5.16, 9.05, 5.4], [8.41, 3.32, 5.49], [2.52, 2.15, 7.2], [10.4, 8.29, 4.05], [8.55, 10.23, 11.0], [8.5, 2.16, 2.36], [9.46, 2.27, 10.35], [9.0, 10.81, 7.8], [10.6, 8.6, 9.37], [4.26, 10.63, 7.36], [10.54, 2.17, 7.02], [9.62, 0.73, 4.34], [1.66, 9.94, 8.21], [2.05, 9.18, 2.94], [6.3, 8.98, 7.72], [6.81, 0.63, 5.67], [4.57, 6.73, 4.37], [8.37, 7.0, 9.07]], "Si": [[5.82, 7.77, 4.51], [0.64, 5.8, 0.54], [5.77, 3.43, 0.78], [9.04, 0.68, 2.83], [4.48, 7.54, 0.08], [5.34, 0.55, 10.85], [4.83, 9.11, 7.05], [3.35, 4.74, 10.34], [3.49, 3.44, 7.45], [3.1, 1.23, 3.16], [10.79, 7.34, 5.33]]}}, "density": {"method": "The volume that VASP's r²SCAN+rVV10 gave after the learned potential's quench.", "known_error": "It was 4% from the measured density (root mean square) in 45 oxide glasses and dense films.", "g_per_cm3": 5.3}, "thermal_conductivity": {"method": "Calculated by the harmonic theory of Allen and Feldman, in r²SCAN+rVV10 without spin, by our plane-wave PAW DFT code. That relaxed the cell's atoms again at its volume, to 0.003 eV/Å, and found its force constants by perturbation theory, at 500 eV and Γ. They were interpolated to 4×4×4 wavevectors, with the long-ranged forces of the Born charges. A mode's diffusivity sums its couplings to the others by the heat flux, and we gave that sum's delta function a Gaussian's standard deviation of 1.1 meV, which is four spacings of the lower half of the modes. The modes have Bose–Einstein statistics, and the structure is frozen at every temperature. Anharmonicity, the long free paths of sound waves, any electrons' heat and a film's interfaces are left out.", "known_error": "It usually reads low, and it failed its check on films. For about 55 bulk oxide glasses at room temperature, it gave a median 0.8 of the measured value, and 0.65 to 1.1 for eight in ten. About a quarter of those were measured as diffusivities, which we multiplied by our own heat capacities. For 19 oxide and nitride films the median was 0.8 too, but that range was 0.5 to 1.6, and it predicted the changes between one laboratory's films no better than assuming none. In–Zn and In–Ga–Zn oxides read 0.45 to 0.75, and no oxide of Hf or Zr could be checked. Other temperatures are nearly unchecked, and the cold values can be much lower still, as Si₃N₄'s was at 100 K.", "at_300_k_w_per_m_k": 0.618, "along_x_y_and_z_at_300_k_w_per_m_k": [0.585, 0.66, 0.608], "by_temperature_w_per_m_k": {"100 K": 0.386, "150 K": 0.482, "200 K": 0.545, "250 K": 0.587, "300 K": 0.618, "400 K": 0.657, "500 K": 0.679, "600 K": 0.693}}, "dielectric_response": {"method": "Perturbation theory in r²SCAN+rVV10 by our DFT code, on a shifted 2×2×2 mesh, with the ions' part from the harmonic modes at Γ. One soft mode can dominate that part in a cell.", "known_error": "These weren't themselves checked against measurements. In 356 oxide cells both constants were a median 2% above those of a method in VASP, whose static constant erred by about 25% against measured oxides. That one was 1.6 to 1.8 times too high for five of nine films with much La or Zr, and only 0.4 to 0.6 of the four highest measured constants, those of Nb₂O₅, SrTa₂O₆, LaLuO₃ and a bismuth borate.", "electronic_dielectric_constant": 3.49, "static_dielectric_constant": 10.6, "mean_born_charges_e": {"In": 3.17, "O": -1.95, "Si": 3.3}}, "run_times": ["r²SCAN+rVV10 relaxation, perturbation theory with a field and Allen–Feldman sums in our DFT code (98 atoms): 544 s on 16 vCPUs (AMD EPYC)."]}